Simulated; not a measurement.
{"material": "P6/mmm YCu₅(10-10) on Cmcm VB(010)", "family": "joints between two conductors", "design": {"substrate": "VB", "film": "YCu5", "fit": 1}, "method": "One abrupt interface between two stoichiometric slabs in vacuum, at 0 K, with the film strained to the substrate. Indices are on the axes of each space group's standard setting. Each crystal was relaxed beforehand in r²SCAN+rVV10 in VASP. The learned potential PET-MAD ranked its faces and endings, and with D3 chose the arrangement, and but for magnetic metals and some other magnets set the film's thinning and inner displacements and each slab's far face, which DFT holds as they are. r²SCAN+rVV10 in our DFT code (PAW, 480 eV, dipole correction) relaxed up to 6 Å on each side of the interface, and the same atoms of each slab alone, for up to three pairs of endings. The values are those of the pair with the highest work of separation less the cost of its two cuts, which is the potential's less what the bare slabs gain in DFT.", "check_against_measurements": {"summary": "The works were compared with published values for 30 pairs. The 6 pairs of solid elements, whose values rest on estimated surface energies, were 0.27 J/m² off (root mean square), but the 24 of a metal on a carbide, nitride or boride, mostly measured as liquid drops and then raised by 28% (the median by which the solid metals' calculated surface energies exceed their liquids' measured surface tensions), were 1.3 J/m² too high on average, and their differences hardly beat predicting none (1.15 against 1.26 J/m²). The work functions of 41 faces, nearly all of elements, were 0.31 eV off, and 0.11 eV too low on average. Works between other compounds, and the distance, are unchecked. About a fifth of the library was added after this comparison: most of its magnets, ordered alloys and semimetals, every crystal of over 24 atoms, and those with Pr, Nd or a noble gas.", "properties": {"work of separation": {"bar": "missed, with an error in a change of 1.18 J/m², against a bar of 0.45 and 1.44 for predicting no change", "least_change_taken_as_resolved": "1.45 J/m²"}, "contact potential": {"bar": "missed, with an error in a change of 0.41 eV, against a bar of 0.30 and 0.82 for predicting no change", "least_change_taken_as_resolved": "0.45 eV"}}}, "warnings": ["Nothing tests how far the two crystals would react in time, or whether this interface could be grown. Other faces, endings or oxygen contents can give very different values."], "caution": "Some of these results are doubtful; see the notes after them.", "substrate": {"formula": "VB", "space_group": "Cmcm", "lattice_lengths_A": [3.031, 7.999, 2.955], "face": "(010)", "cells_in_the_ending": 1, "outer_planes_before_relaxing": "V, B at 0.7 Å, B at 1.7 Å, V at 2.4 Å", "on_the_relaxed_bare_face": "each element's outermost atom lies at a depth of 0.0 Å for V and 0.6 Å for B", "bare_work_function_eV": 3.99}, "film": {"formula": "YCu5", "space_group": "P6/mmm", "lattice_lengths_A": [4.995, 4.995, 4.01], "face": "(10-10)", "cells_in_the_ending": 1, "outer_planes_before_relaxing": "Cu, Cu₂ at 0.7 Å, Cu at 1.4 Å, YCu at 2.9 Å", "on_the_relaxed_bare_face": "each element's outermost atom lies at a depth of 0.0 Å for Cu and 2.6 Å for Y", "note": "The lattice lengths are the unstrained crystal's, and the bare levels the strained film's.", "bare_work_function_eV": 4.37}, "fit": "3 cells of YCu₅(10-10) on 7 of VB(010), with [1-21-3] along [10-2], in 62.7 Å² and 138 atoms; the film is strained by +4.6% and −0.2% in the plane and −1.7% along its normal", "values": {"work_of_separation_J_per_m2": 4.05, "shortest_distance_across_A": 2.12, "contact_potential_eV": 0.39}, "standard_errors": {}, "definitions": {"work_of_separation_J_per_m2": "The energy to part the interface into two relaxed slabs, with the film still strained.", "shortest_distance_across_A": "The shortest distance between an atom of the substrate and one of the film.", "contact_potential_eV": "The film's work function less the substrate's, on the bare faces that join."}, "search": ["the learned potential PET-MAD, with D3's dispersion, relaxed 32 placings of 4 pairs of endings, and has a work of separation of 4.21 J/m² for this one", "VB ends, before relaxing and in one cell of its face, in V, B at 0.7 Å, B at 1.7 Å, V at 2.4 Å", "YCu₅ ends, before relaxing and in one cell of its face, in Cu, Cu₂ at 0.7 Å, Cu at 1.4 Å, YCu at 2.9 Å"], "other_endings": ["in the same DFT with YCu₅ ending in YCu, Cu at 1.4 Å, Cu₂ at 2.2 Å, Cu at 2.9 Å, which ranks 1.06 J/m² behind: contact potential −0.60 eV and work of separation 2.98 J/m², with a bare work function of 3.39 eV for YCu₅ and Cu–B nearest across (its joined cell's furthest atom, of Cu, moved 1.13 Å)", "in the same DFT with VB ending in B, V at 0.7 Å, V at 2.3 Å, B at 3.0 Å and YCu₅ ending in YCu, Cu at 1.4 Å, Cu₂ at 2.2 Å, Cu at 2.9 Å, which ranks 1.17 J/m² behind: contact potential −1.97 eV and work of separation 3.19 J/m², with a bare work function of 5.36 eV for VB, a bare work function of 3.39 eV for YCu₅ and Cu–B nearest across (its joined cell's furthest atom, of B, moved 0.34 Å)"], "bonding": "shortest distance across 2.12 Å (Cu–B, the film's atom first); contacts within 1.17 times their covalent radii and 0.7 Å of both atoms' shortest: Cu–B 11.2 per nm² at 2.12–2.37 Å, Cu–V 52.6 per nm² at 2.40–2.90 Å", "structure": {"cell_A": [[-5.91, 3.031, 0.0], [-2.955, -9.092, 0.0], [0.0, 0.0, 35.84]], "symbols": "V B B V V B B V V B B V V B B V V B B V V B B V V B B V V B B V V B B V V B B V V B B V V B B V V B B V V B B V V B B V V B B V V B B V V B B V V B B V V B B V V B B V Y Cu Cu Cu Cu Cu Y Cu Cu Cu Cu Cu Y Cu Cu Cu Cu Cu Y Cu Cu Cu Cu Cu Y Cu Cu Cu Cu Cu Y Cu Cu Cu Cu Cu Y Cu Cu Cu Cu Cu Y Cu Cu Cu Cu Cu Y Cu Cu Cu Cu Cu", "substrate_atoms": 84, "positions_from_the_learned_potential_A": [[-3.69, -6.06, 6.53], [-5.17, -4.55, 7.1], [-3.69, -4.55, 8.1], [-5.17, -3.03, 8.78], [-3.69, -4.55, 10.42], [-5.17, -6.06, 11.09], [-3.69, -6.06, 12.09], [-5.17, -4.54, 12.76], [-3.69, -6.06, 14.42], [-5.16, -4.53, 15.1], [-3.7, -4.55, 16.1], [-5.14, -2.99, 16.77], [-3.69, -3.03, 6.53], [-5.17, -1.52, 7.1], [-3.69, -1.52, 8.1], [-5.17, 0.0, 8.78], [-3.69, -1.51, 10.42], [-5.17, -3.03, 11.09], [-3.69, -3.03, 12.09], [-5.17, -1.52, 12.76], [-3.69, -3.03, 14.41], [-5.17, -1.53, 15.07], [-3.69, -1.51, 16.07], [-5.17, -0.02, 16.65], [-3.69, -0.0, 6.53], [-5.17, 1.51, 7.1], [-3.69, 1.52, 8.1], [-8.13, -6.06, 8.78], [-3.69, 1.52, 10.42], [-5.17, -0.0, 11.09], [-3.69, 0.0, 12.09], [-5.17, 1.52, 12.76], [-3.69, -0.0, 14.4], [-5.17, 1.52, 15.07], [-3.7, 1.51, 16.07], [-8.12, -6.07, 16.73], [-6.65, -3.03, 6.53], [-2.22, -4.55, 7.1], [-6.65, -1.52, 8.1], [-2.22, -3.03, 8.78], [-6.65, -1.51, 10.42], [-2.22, -6.06, 11.09], [-6.65, -3.03, 12.09], [-2.22, -4.55, 12.76], [-6.65, -3.03, 14.41], [-2.22, -4.54, 15.1], [-6.66, -1.51, 16.09], [-2.25, -3.02, 16.77], [-6.65, -0.0, 6.53], [-2.22, -1.52, 7.1], [-0.74, -1.52, 8.1], [-2.22, 0.0, 8.78], [-0.74, -1.51, 10.42], [-2.22, -3.03, 11.09], [-6.65, 0.0, 12.09], [-2.22, -1.52, 12.76], [-6.65, -0.01, 14.41], [-2.22, -1.52, 15.08], [-0.74, -1.52, 16.03], [-2.21, -0.01, 16.73], [-0.74, -0.0, 6.53], [-5.17, -7.58, 7.1], [-3.69, -7.58, 8.1], [-5.17, -6.06, 8.78], [-3.69, -7.58, 10.42], [-2.22, -0.0, 11.09], [-0.74, -0.0, 12.09], [-5.17, -7.58, 12.76], [-0.74, 0.0, 14.41], [-5.17, -7.58, 15.08], [-3.69, -7.58, 16.05], [-5.19, -6.06, 16.71], [-6.65, -6.06, 6.53], [-8.13, -4.55, 7.1], [-6.65, -4.55, 8.1], [-2.22, -6.06, 8.78], [-6.65, -4.55, 10.42], [-8.13, -6.06, 11.09], [-6.65, -6.06, 12.09], [-8.12, -4.54, 12.76], [-6.65, -6.06, 14.41], [-8.13, -4.54, 15.09], [-6.65, -4.53, 16.04], [-2.2, -6.05, 16.73], [-5.05, -3.06, 29.29], [-2.1, -4.57, 29.31], [-2.59, -2.55, 27.98], [-3.34, -4.82, 27.27], [-5.78, -5.32, 27.27], [-5.05, -3.05, 26.53], [-2.59, -2.55, 25.15], [-4.56, -5.07, 25.15], [-5.05, -3.05, 23.77], [-5.79, -5.32, 23.05], [-3.33, -4.82, 23.05], [-7.46, -3.48, 22.31], [-5.09, -3.18, 20.6], [-2.1, -4.5, 20.96], [-2.43, -2.73, 19.42], [-3.68, -4.67, 18.39], [-5.5, -6.1, 19.32], [-6.54, -4.44, 18.15], [-4.06, -7.1, 29.29], [-7.03, -5.58, 29.31], [-7.51, -3.56, 27.98], [-8.27, -5.83, 27.27], [-1.84, -0.27, 27.27], [-4.07, -7.09, 26.53], [-7.51, -3.56, 25.15], [-0.62, -0.02, 25.15], [-4.07, -7.09, 23.77], [-1.85, -0.27, 23.05], [-8.25, -5.83, 23.05], [-3.58, 1.49, 22.33], [-3.97, -7.33, 21.08], [-6.95, -5.47, 21.05], [-7.89, -3.25, 19.53], [-8.22, -5.98, 19.23], [-1.9, -0.18, 19.22], [-3.74, -7.4, 18.2], [-6.03, 0.98, 29.29], [-3.09, -0.53, 29.31], [-3.57, 1.49, 27.98], [-4.33, -0.78, 27.27], [-6.76, -1.28, 27.27], [-6.04, 0.99, 26.53], [-3.57, 1.5, 25.15], [-5.54, -1.03, 25.15], [-6.04, 0.99, 23.77], [-6.78, -1.28, 23.05], [-4.31, -0.78, 23.05], [-2.6, -2.54, 22.28], [-5.87, 0.72, 20.8], [-3.3, -0.68, 20.92], [-3.83, 1.26, 18.34], [-4.0, -1.28, 18.43], [-6.62, -1.4, 18.4], [-6.46, 1.28, 18.16]], "relaxed_positions_A": [[-3.69, -6.06, 6.53], [-5.17, -4.55, 7.1], [-3.69, -4.55, 8.1], [-5.17, -3.03, 8.78], [-3.69, -4.55, 10.42], [-5.17, -6.06, 11.09], [-3.69, -6.06, 12.09], [-5.17, -4.54, 12.77], [-3.7, -6.05, 14.43], [-5.17, -4.53, 15.11], [-3.7, -4.55, 16.1], [-5.15, -2.98, 16.8], [-3.69, -3.03, 6.53], [-5.17, -1.52, 7.1], [-3.69, -1.52, 8.1], [-5.17, 0.0, 8.78], [-3.69, -1.51, 10.42], [-5.17, -3.03, 11.09], [-3.69, -3.03, 12.09], [-5.17, -1.52, 12.77], [-3.7, -3.03, 14.42], [-5.18, -1.52, 15.09], [-3.69, -1.5, 16.07], [-5.18, -0.02, 16.7], [-3.69, 0.0, 6.53], [-5.17, 1.51, 7.1], [-3.69, 1.52, 8.1], [-8.13, -6.06, 8.78], [-3.69, 1.52, 10.42], [-5.17, 0.0, 11.09], [-3.69, 0.0, 12.09], [-5.17, 1.51, 12.76], [-3.7, -0.01, 14.41], [-5.17, 1.52, 15.08], [-3.7, 1.51, 16.07], [-8.12, -6.06, 16.74], [-6.65, -3.03, 6.53], [-2.22, -4.55, 7.1], [-6.65, -1.52, 8.1], [-2.22, -3.03, 8.78], [-6.65, -1.51, 10.42], [-2.22, -6.06, 11.09], [-6.65, -3.03, 12.09], [-2.22, -4.55, 12.77], [-6.65, -3.02, 14.42], [-2.22, -4.54, 15.12], [-6.66, -1.51, 16.09], [-2.26, -3.02, 16.8], [-6.65, 0.0, 6.53], [-2.22, -1.52, 7.1], [-0.74, -1.52, 8.1], [-2.22, 0.0, 8.78], [-0.74, -1.51, 10.42], [-2.22, -3.03, 11.09], [-6.65, 0.0, 12.09], [-2.22, -1.52, 12.77], [-6.65, -0.0, 14.42], [-2.22, -1.52, 15.1], [-0.74, -1.51, 16.05], [-2.21, 0.0, 16.74], [-0.74, 0.0, 6.53], [-5.17, -7.58, 7.1], [-3.69, -7.58, 8.1], [-5.17, -6.06, 8.78], [-3.69, -7.58, 10.42], [-2.22, 0.0, 11.09], [-0.74, 0.0, 12.09], [-5.17, -7.58, 12.77], [-0.74, 0.0, 14.41], [-5.18, -7.57, 15.09], [-3.69, -7.57, 16.06], [-5.2, -6.06, 16.74], [-6.65, -6.06, 6.53], [-8.13, -4.55, 7.1], [-6.65, -4.55, 8.1], [-2.22, -6.06, 8.78], [-6.65, -4.55, 10.42], [-8.13, -6.06, 11.09], [-6.65, -6.06, 12.09], [-8.13, -4.54, 12.77], [-6.65, -6.05, 14.41], [-8.13, -4.54, 15.09], [-6.65, -4.53, 16.05], [-2.19, -6.05, 16.75], [-5.01, -3.15, 29.35], [-2.06, -4.66, 29.38], [-2.54, -2.64, 28.04], [-3.3, -4.91, 27.33], [-5.74, -5.41, 27.34], [-5.01, -3.14, 26.6], [-2.55, -2.64, 25.22], [-4.52, -5.16, 25.21], [-5.01, -3.14, 23.84], [-5.75, -5.41, 23.12], [-3.29, -4.91, 23.12], [-7.41, -3.58, 22.37], [-5.07, -3.24, 20.63], [-2.05, -4.56, 21.02], [-2.39, -2.78, 19.46], [-3.7, -4.62, 18.35], [-5.44, -6.1, 19.33], [-6.55, -4.46, 18.17], [-4.02, -7.19, 29.35], [-6.99, -5.67, 29.38], [-7.47, -3.65, 28.04], [-8.22, -5.92, 27.33], [-1.8, -0.36, 27.34], [-4.03, -7.18, 26.6], [-7.47, -3.65, 25.22], [-0.58, -0.11, 25.21], [-4.03, -7.18, 23.84], [-1.81, -0.36, 23.12], [-8.21, -5.92, 23.12], [-3.53, 1.4, 22.42], [-3.93, -7.36, 21.14], [-6.92, -5.6, 21.11], [-7.94, -3.21, 19.47], [-8.2, -5.98, 19.26], [-1.94, -0.13, 19.25], [-3.74, -7.43, 18.21], [-5.99, 0.89, 29.35], [-3.04, -0.62, 29.38], [-3.53, 1.4, 28.04], [-4.28, -0.87, 27.33], [-6.72, -1.37, 27.34], [-6.0, 0.9, 26.6], [-3.53, 1.41, 25.22], [-5.5, -1.12, 25.21], [-6.0, 0.9, 23.84], [-6.73, -1.37, 23.12], [-4.27, -0.87, 23.12], [-2.55, -2.63, 22.37], [-5.81, 0.69, 20.82], [-3.23, -0.8, 21.0], [-3.81, 1.3, 18.31], [-3.95, -1.32, 18.43], [-6.62, -1.4, 18.4], [-6.49, 1.33, 18.19]], "largest_force_eV_per_A": 0.024}, "notes_on_the_results": {"warnings": ["The joined cell has rearranged, moving an atom of Cu in YCu₅ by 2.0 Å, and another search could end elsewhere."]}, "run_times": ["structure search with the learned potential PET-MAD and D3 (138 atoms): 229 s on 16 vCPUs (AMD EPYC).", "r²SCAN+rVV10 relaxation of a slab in our DFT code (138 atoms): 2,107 s on 16 vCPUs (Intel Xeon).", "r²SCAN+rVV10 single point of a slab in our DFT code (138 atoms): 3,949 s on 16 vCPUs (Intel Xeon).", "r²SCAN+rVV10 relaxation of a slab in our DFT code, 6 runs (54 to 138 atoms): 90 to 577 s each on 16 vCPUs (AMD EPYC, Intel Xeon).", "r²SCAN+rVV10 single point of a slab in our DFT code, 6 runs (54 to 138 atoms): 80 to 632 s each on 16 vCPUs (Intel Xeon)."]}